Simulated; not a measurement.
{"formula": "PbFeGe3O7(OH)2·H2O", "space_group": "P2_1/m", "property": "electric field gradients and quadrupole couplings", "method": {"name": "r²SCAN+U (U = 2.5 eV on Fe)", "program": "dft", "known_error": "In our tests on 74 crystals, none a known magnet or with a U, 83 quadrupole couplings lay typically 10% from the measured ones, but small ones can be far off, and in four salts with nearly degenerate d orbitals Fe's Mössbauer splittings were mostly 1.6 to 3 times too large."}, "notes": ["The gradients are for atoms at rest. Vzz is the tensor's principal value of largest size. A coupling is the size of eQVzz/h, for the isotope's tabulated quadrupole moment Q (Stone, IAEA, INDC(NDS)-0833, 2021). A site's number counts its element's sites in the structure's order.", "Spin–orbit coupling is left out, which can move the gradients at and beside Pb. In our tests it moved some heavy elements' by next to nothing, and Bi's in Bi₂Se₃ by over half.", "We haven't compared a gradient at Pb with measurement, so the known error doesn't cover it.", "The gradients are those of the magnetic state, whose order, uneven filling of the orbitals or slight distortion can give a site a gradient or an asymmetry that the structure's symmetry forbids. Where it makes a site's atoms differ, the largest is given. An NQR line leaves out the hyperfine field of that order, which would split it.", "Our tests had no ²H. Where water or a CH₃, NH₃ or NH₄ group turns, a measured coupling is an average, and can be far smaller.", "The remaining notes are on the crystal's structure and ground state.", "In our tests on oxides, the gap in r²SCAN with a U missed measured ones by 0.5 eV on average, and was about as often too wide as too narrow.", "With spin–orbit coupling a gap in r²SCAN+U is usually too narrow, so it needn't be nearer the real one than the gap without.", "r²SCAN+U can choose the wrong magnetic order, or give one to a crystal that really has none."], "caution": "Some of these results are doubtful; see the notes after them.", "structure": {"cell": {"a": 5.414, "b": 13.59, "c": 5.91, "beta": 111.95}, "sites": [["Pb", "2e", 0.3234, 0.25, 0.149], ["Fe", "2a", 0, 0, 0], ["Ge", "2d", 0.5, 0, 0.5], ["Ge", "4f", 0.0023, 0.629, 0.4639], ["O", "2e", 0.0735, 0.25, 0.4739], ["O", "2e", 0.6834, 0.25, 0.9559], ["O", "4f", 0.1387, 0.1129, 0.8514], ["O", "4f", 0.1596, 0.0616, 0.3749], ["O", "4f", 0.3469, 0.6111, 0.5999], ["O", "4f", 0.3965, 0.5565, 0.1893], ["H", "4f", 0.3457, 0.6906, 0.1447], ["H", "4f", 0.4552, 0.0601, 0.867]], "relaxed_in": "r²SCAN+U (U = 2.5 eV on Fe)", "starting_structure": "a measured one from the Crystallography Open Database"}, "values": {"sites": {"Pb": {"Vzz_1e21_V_per_m2": 9.23, "asymmetry": 0.27}, "Fe": {"Vzz_1e21_V_per_m2": 13.8, "asymmetry": 0.39}, "Ge1": {"Vzz_1e21_V_per_m2": -4.3, "asymmetry": 0.33, "isotope": "73Ge", "quadrupole_coupling_size_MHz": 20.4, "highest_NQR_line_MHz": 3.37}, "Ge2": {"Vzz_1e21_V_per_m2": 5.54, "asymmetry": 0.69, "isotope": "73Ge", "quadrupole_coupling_size_MHz": 26.2, "highest_NQR_line_MHz": 4.2}, "O1": {"Vzz_1e21_V_per_m2": 11.0, "asymmetry": 0.65, "Vzz_axis": "along b", "isotope": "17O", "quadrupole_coupling_size_MHz": 6.82, "highest_NQR_line_MHz": 1.91}, "O2": {"Vzz_1e21_V_per_m2": -11.9, "asymmetry": 0.97, "isotope": "17O", "quadrupole_coupling_size_MHz": 7.39, "highest_NQR_line_MHz": 1.96}, "O3": {"Vzz_1e21_V_per_m2": 9.32, "asymmetry": 0.34, "Vzz_axis": "towards a neighbouring Ge", "isotope": "17O", "quadrupole_coupling_size_MHz": 5.77, "highest_NQR_line_MHz": 1.69}, "O4": {"Vzz_1e21_V_per_m2": 9.47, "asymmetry": 0.79, "Vzz_axis": "at 17° to its shortest bond (to Ge)", "isotope": "17O", "quadrupole_coupling_size_MHz": 5.86, "highest_NQR_line_MHz": 1.61}, "O5": {"Vzz_1e21_V_per_m2": 9.94, "asymmetry": 0.92, "Vzz_axis": "at 18° to its shortest bond (to Ge)", "isotope": "17O", "quadrupole_coupling_size_MHz": 6.15, "highest_NQR_line_MHz": 1.65}, "O6": {"Vzz_1e21_V_per_m2": -10.3, "asymmetry": 0.96, "Vzz_axis": "at 88° to the line to its nearest atom, an H", "isotope": "17O", "quadrupole_coupling_size_MHz": 6.35, "highest_NQR_line_MHz": 1.69}, "H1": {"Vzz_1e21_V_per_m2": 3.47, "asymmetry": 0.09, "isotope": "2H", "quadrupole_coupling_size_MHz": 0.24, "highest_NQR_line_MHz": 0.185}, "H2": {"Vzz_1e21_V_per_m2": 3.51, "asymmetry": 0.08, "isotope": "2H", "quadrupole_coupling_size_MHz": 0.242, "highest_NQR_line_MHz": 0.187}}}, "ground_state": {"method": "r²SCAN+U", "program": "dft", "energy_above_hull_meV_per_atom": 0, "magnetic_order": "antiferromagnetic"}, "notes_on_the_results": {"notes": ["By Löwdin's projections, O1's p orbital along the axis of Vzz holds 1.51 electrons, and the two across it 1.79 each on average; O2's p orbital along the axis of Vzz holds 1.89 electrons, and the two across it 1.57 each on average; O6's p orbital along the axis of Vzz holds 1.87 electrons, and the two across it 1.61 each on average. These counts move charge from anions to cations, so they compare only between sites with like neighbours, and to about 0.03 electron. In our tests such counts followed large changes of a gradient, but not always those of about 10%.", "Where the asymmetry is near 1, Vzz's sign and axis say little.", "The remaining notes are on the crystal's structure and ground state.", "The electrons with a U may settle in several states, and this is the lowest that a search found in this cell.", "The ground state's band edges weren't searched for again with spin–orbit coupling, so its gap with that may be too wide."]}, "run_times": {"this_property": ["r²SCAN+U single point with electric field gradients (76 atoms, 48 k-points, spin-polarised): 3.1 min on 16 vCPUs (AMD EPYC).", "r²SCAN+U single point (76 atoms, 48 k-points, spin-polarised): 3.1 min on 16 vCPUs (AMD EPYC).", "Together these used 99 vCPU-minutes."]}}